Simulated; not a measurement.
{"what": "Modifying a surface, as before an etch: added HF, on bare amorphous Al₂O₃", "coverage": "8 HF molecules in the cell, which is 7.2 per nm²", "series": "The coverage changes, through 1, 3, 6, 8, 11 and 16 in the cell.", "method": "Plane-wave PAW DFT in our DFT code, with a smooth cutoff centred on 570 eV, a Γ-centred 2×2 mesh, a dipole correction, and Gaussian smearing of 0.02 eV, extrapolated to zero. Slabs and gases were relaxed in r²SCAN+rVV10. RPBE, rev-vdW-DF2 and HSE06 are single points on the r²SCAN+rVV10 structures and lattice, and of those only rev-vdW-DF2 has dispersion. The cell keeps the untreated lattice, so a modified layer can be strained. Energies have no zero-point, thermal or spin–orbit terms, and none is a barrier. Each slab's energy had a search for lower electronic states, spin-polarised ones included (a lighter one in HSE06). Each gas is the lowest of a few shapes, in each functional's own lowest spin, which needn't be the measured ground state.", "starting_surface": "Al₃₆H₆O₅₇, over 110.9 Å². The slab was cut from a glass that the learned potential PET-MAD-S 1.6 quenched from the melt, and that r²SCAN+rVV10 relaxed to zero stress. Its lower part is held, and carries three split water molecules. That potential placed the water, and annealed the slab, and r²SCAN+rVV10 then chose among several forms. This is one patch of 1.1 nm² of one glass, whose sites differ from each other and from other patches'.", "search": "Basin hopping with short anneals, on the learned potentials PET-MAD-XS and PET-MAD-S (1.6), which have no spin, tried 10,629 structures, with the added atoms on the surface, in its bonds and beneath it. From the lowest, 400 more were tried on another learned potential. The lowest structures with other added elements were also tried here, first on a learned potential. The structure shown was missed by this coverage's own search, and made from the lowest with another element in the added one's place. The surface's own atoms could move, but none was added or lost. A structure didn't count if a molecule had come off (but for a hydride that hydrogen bonds hold), if two like added atoms had bonded, if one lay among the held atoms, or if it stood over 6 Å above the starting top. DFT calculated 22 of them and relaxed 17, with PET-MAD-S choosing the optimiser's steps. The lowest in this cell needn't be the real surface's form, nor one that it can reach.", "known_errors": "This surface's values haven't been checked against measurements. On elemental metals, r²SCAN+rVV10 overbound 14 measured adatoms by a mean 12% of their bonds (0.41 eV), and RPBE erred by 5%. Against nine measured enthalpies of reactions among main-group gases, the bare electronic energies were off by a mean 2% (0.16 eV) in r²SCAN+rVV10, 8% in RPBE, 5% in rev-vdW-DF2 and 2% in HSE06. Against four of tungsten's fluorides, which also lack spin–orbit coupling, r²SCAN+rVV10 overbound by a mean 7% (0.9 eV). Removal energies haven't been checked against measurements, and aren't etch rates. They can jump by several eV between coverages, with how well the hole heals. Of about 1,600 whose remaining atoms another calculation also reached, a fifth were over 10% lower with the rest in its lowest known form. RPBE's removal energies can be far below the others'. In one test each on Si, TiN and HfO₂, relaxing the slabs in RPBE at its own volume raised them by 1, 5 and 19% (up to 0.65 eV), which closed under a fifth of that difference. A second search, twice as hard and from another seed, ended over 0.05 eV a cell above or below the first in 3 of 78 plain overlayers, and in 33 of 76 rebuilt layers. Those 33 differed by a median 3% of the mean reaction energy (0.04 eV), and four by over 10%. On the same structures and one k-point, VASP differed from our DFT code by a mean 0.7% in both 173 reaction energies (0.01 eV) and 100 removal energies (0.03 eV). Lower structures can still have been missed. A rebuilt layer's shift of levels depends on the structure that its search ended in, which all the methods share. In 76 such layers a second search moved it by a mean 22% (0.24 eV) in r²SCAN+rVV10, and by up to 2 eV, with a change of sign. It moved 78 plain overlayers' shifts by a mean 4%, and seven of those by 0.05 to 0.5 eV.", "lowest_structure_in_r²SCAN+rVV10": "Back bonds broken in the cell: 12. Added atoms that lie beneath a neighbour, other than H on N, O or a halogen: 1. Atoms other than H, N, O, S and halogens that lie over 1.2 Å from the starting places that they best match: 4 Al (up to 3.5 Å; 2 lifted by over 1.5 Å, and at most 3.3). Still whole: 0 of the 8 HF. New bonds among the surface's own atoms: 11 Al–O.", "reaction_energies_eV (negative is downhill)": [{"reaction": "HF(g) → HF(surface, split or whole)", "mean_from_the_starting_surface": {"r²SCAN+rVV10": -1.74, "RPBE": -1.34, "rev-vdW-DF2": -1.6, "HSE06": -1.58}, "methods_on_its_sign": "they agree", "mean_from_6_to_8_in_the_cell": {"r²SCAN+rVV10": -1.3, "RPBE": -1.9, "rev-vdW-DF2": -1.42, "HSE06": -1.57}}], "taking_off_an_atom": {"about": "The energy to take one atom of the surface into the gas, alone or with ligands from within 5 Å. PET-MAD-S ranked up to 12 unlike atoms that have enough within that reach, mostly with only their own and the nearest others, and DFT relaxed what the easiest of those left behind. That had no further search, so each value is an upper bound on its reaction's energy in this cell. A lone atom was taken from a modified site. Bonds and moves are net changes, since a like atom can drop into the hole. Only these products were tried.", "from_this_surface": [{"leaves_as": "AlF₃(g)", "its_unpaired_electrons_in_r²SCAN+rVV10": 0, "energy_eV": {"r²SCAN+rVV10": 3.1, "RPBE": 2.22, "rev-vdW-DF2": 2.83, "HSE06": 2.74}, "methods_on_the_sign": "they agree", "bonds_cut": {"Al–O": 1}, "its_ligands": "It had 3 of its 3 ligands already.", "atoms_tried": 4, "largest_move_of_the_rest_Å": 0.92}, {"leaves_as": "H₂O(g)", "its_unpaired_electrons_in_r²SCAN+rVV10": 0, "energy_eV": {"r²SCAN+rVV10": 1.3, "RPBE": 0.86, "rev-vdW-DF2": 1.26, "HSE06": 1.1}, "methods_on_the_sign": "they agree", "bonds_cut": {"Al–O": 2, "O–H": 1}, "net_bonds_gained_by_the_rest": {"Al–O": 1, "Al–F": 1}, "its_ligands": "It had 1 of its 2 ligands, and took 1 from other atoms.", "atoms_tried": 11, "largest_move_of_the_rest_Å": 2.85}]}, "the_modified_layer": {"about": "All in r²SCAN+rVV10, as means over each group. For the surface's own atoms, two numbers are the values before and after the modification. Bonds are judged by distance. A back bond joins two of the starting surface's atoms, other than H and terminal groups, and counts as broken once it's 25% longer or another atom has gone into it. ICOHP (more negative for a stronger covalent bond, and not a bond energy) and the bond order ICOBI come from our DFT code's own, still provisional projection, and compare only between bonds of the same elements. Bader's charges are left out where their basins are in doubt. Löwdin's depend on the projection, and show only trends.", "added_atoms": [{"atoms": "6 F, bonded to 1 Al", "height_over_those_Å": 0.42, "Bader_charge_e": -0.88, "Löwdin_charge_e": -0.55, "F–Al": {"length_Å": 1.677, "range_Å": [1.64, 1.71], "ICOHP_eV": -7.04, "ICOBI": 0.58}}, {"atoms": "1 F, bonded to 2 Al, with at least one of those over 0.6 Å above it", "height_over_those_Å": 0.2, "Bader_charge_e": -0.92, "Löwdin_charge_e": -0.46, "F–Al": {"length_Å": 1.812, "ICOHP_eV": -5.18, "ICOBI": 0.38}}, {"atoms": "1 F, bonded to 2 Al", "height_over_those_Å": 0.96, "Bader_charge_e": -0.91, "Löwdin_charge_e": -0.5, "F–Al": {"length_Å": 1.94, "range_Å": [1.81, 2.07], "ICOHP_eV": -4.18, "ICOBI": 0.32}}, {"atoms": "8 H, bonded to 1 O", "height_over_those_Å": 0.55, "Bader_charge_e": 0.65, "Löwdin_charge_e": 0.42, "H–O": {"length_Å": 0.974, "ICOHP_eV": -9.29, "ICOBI": 0.75}}], "lowest_and_highest_added_atom_over_the_starting_top_Å": [-3.24, 2.48], "mean_distance_to_the_nearest_like_added_atom_Å": {"H": 3.24, "F": 2.89}, "the_surface's_atoms": [{"atoms": "3 Al, bonded to 1 F of the added atoms", "rise_Å": -0.03, "Bader_charge_e": [2.58, 2.6], "change_of_Löwdin_charge_e": 0.0, "back_bonds_an_atom": {"before": 4.0, "kept": 3.7, "broken": 0.3, "new": {"O": 0.3}}, "kept_back_bonds": {"to": "O", "length_Å": [1.774, 1.812], "ICOHP_eV": [-6.05, -5.66], "ICOBI": [0.56, 0.511]}}, {"atoms": "1 Al, bonded to 2 F of the added atoms", "rise_Å": 1.36, "Bader_charge_e": [2.56, 2.61], "change_of_Löwdin_charge_e": 0.08, "back_bonds_an_atom": {"before": 4.0, "kept": 2.0, "broken": 2.0, "new": {"O": 1.0}}, "kept_back_bonds": {"to": "O", "length_Å": [1.693, 1.862], "ICOHP_eV": [-7.44, -4.98], "ICOBI": [0.71, 0.458]}}, {"atoms": "1 lifted Al, bonded to 2 F of the added atoms", "rise_Å": 3.31, "Bader_charge_e": [2.57, 2.6], "change_of_Löwdin_charge_e": 0.18, "back_bonds_an_atom": {"before": 4.0, "kept": 1.0, "broken": 3.0, "new": {"O": 1.0}}, "kept_back_bonds": {"to": "O", "length_Å": [1.681, 1.757], "ICOHP_eV": [-7.82, -5.7], "ICOBI": [0.783, 0.537]}}, {"atoms": "1 lifted Al, bonded to 3 F of the added atoms", "rise_Å": 2.36, "Bader_charge_e": [2.58, 2.61], "change_of_Löwdin_charge_e": 0.21, "back_bonds_an_atom": {"before": 4.0, "kept": 1.0, "broken": 3.0}, "kept_back_bonds": {"to": "O", "length_Å": [1.721, 1.793], "ICOHP_eV": [-7.11, -5.42], "ICOBI": [0.689, 0.499]}}, {"atoms": "7 O, bonded to 1 H of the added atoms", "rise_Å": 0.04, "Bader_charge_e": [-1.71, -1.52], "change_of_Löwdin_charge_e": 0.11, "back_bonds_an_atom": {"before": 2.6, "kept": 2.0, "broken": 0.6}, "kept_back_bonds": {"to": "Al", "length_Å": [1.752, 1.846], "ICOHP_eV": [-6.52, -5.4], "ICOBI": [0.626, 0.476]}}, {"atoms": "1 lifted O, bonded to 1 H of the added atoms", "rise_Å": 2.8, "Bader_charge_e": [-1.7, -1.49], "change_of_Löwdin_charge_e": 0.09, "back_bonds_an_atom": {"before": 2.0, "kept": 0.0, "broken": 2.0, "new": {"Al": 2.0}}}], "broken_back_bonds_in_the_cell": 12}, "levels_eV": {"about": "The edges are the highest filled and lowest empty levels on the mesh, from the vacuum over the top face. The whole slab's are often states of its untreated back, so the upper half's take only levels with a third or more of their weight above about the starting slab's middle, and can jump by 1 eV or more as a level crosses that share. They are a thin slab's, which may be surface states, and aren't the bulk's ionisation energy or electron affinity.", "edges": {"r²SCAN+rVV10": {"before": {"whole_slab": [-7.21, -2.87], "upper_half": [-7.21, -2.87]}, "after": {"whole_slab": [-7.85, -3.23], "upper_half": [-7.85, -2.39]}}, "HSE06": {"before": {"whole_slab": [-8.04, -2.64], "upper_half": [-8.04, -2.64]}, "after": {"whole_slab": [-8.7, -3.07], "upper_half": [-8.7, -2.32]}}}, "rise_of_the_vacuum_level_over_the_held_atoms'_potential": {"r²SCAN+rVV10": 0.55, "RPBE": 0.6, "rev-vdW-DF2": 0.52, "HSE06": 0.6}}, "other_structures": {"others_that_r²SCAN+rVV10_relaxed_to_within_0.01_to_0.2_eV_a_cell": 4, "some_with_other_sites_or_bonds (which needn't be the next lowest)": [{"r²SCAN+rVV10_energy_above_this_one_eV_a_cell": 0.08, "added_atoms": "8 H bonded to 1 O; 4 F bonded to 1 Al; 2 F bonded to 2 Al; 2 F bonded to 3 Al, with at least one of those over 0.6 Å above it. Broken bonds of the surface's own: 6. New ones: 2."}, {"r²SCAN+rVV10_energy_above_this_one_eV_a_cell": 0.23, "added_atoms": "8 H bonded to 1 O; 4 F bonded to 2 Al; 3 F bonded to 1 Al; 1 F bonded to 3 Al. Broken bonds of the surface's own: 7. New ones: 3."}, {"r²SCAN+rVV10_energy_above_this_one_eV_a_cell": 2.24, "added_atoms": "6 H bonded to 1 O; 4 F bonded to 1 Al; 2 F bonded to 1 H; 2 F bonded to 2 Al; 2 H bonded to 1 F. Broken bonds of the surface's own: 0. New ones: 1."}]}, "structure": {"about": "Relaxed in r²SCAN+rVV10, in Cartesian Å, and without its 35 deepest atoms.", "cell": [[10.363, 0.0, 0.0], [-0.074, 10.699, 0.0], [0.0, 0.0, 30.0]], "added": ["F 6.50 1.66 14.57", "H 9.94 1.40 14.38", "F 1.41 9.68 13.83", "F 0.36 7.07 13.79", "F 7.25 10.17 13.09", "F 2.94 7.49 12.95", "F 0.58 3.39 12.80", "H 9.40 6.78 12.79", "H 2.27 3.10 12.05", "H 6.54 9.80 11.71", "H 3.41 6.47 11.68", "H 0.64 5.23 11.66", "F 10.25 1.50 11.09", "H 1.03 9.20 11.00", "F 4.12 0.58 11.00", "H 3.88 8.42 8.85"], "others": ["O 9.26 1.61 13.74", "Al 7.56 1.10 13.45", "Al 1.42 8.19 13.11", "Al 9.49 2.67 12.24", "O 7.73 2.02 11.96", "O 8.97 6.78 11.92", "O 0.77 8.37 11.45", "O 2.88 3.36 11.34", "O 8.94 4.13 11.29", "Al 7.84 5.67 11.09", "O 6.41 4.58 11.06", "O 3.64 5.95 10.89", "O 0.89 5.68 10.84", "O 6.27 9.73 10.76", "O 6.56 6.95 10.67", "Al 7.07 3.01 10.67", "Al 10.10 7.15 10.49", "Al 5.26 5.70 10.27", "O 5.62 2.16 10.12", "Al 3.81 2.43 10.12", "Al 2.35 4.72 10.05", "Al 5.58 0.42 9.95", "O 8.80 8.65 9.91", "Al 7.08 8.40 9.87", "O 0.85 3.38 9.59", "O 1.01 10.35 9.56", "Al 0.83 1.57 9.53", "Al 9.62 4.15 9.53", "O 8.84 5.92 9.51", "O 8.13 3.07 9.23", "O 3.87 3.95 9.21", "O 2.61 1.48 9.19", "Al 10.10 9.31 8.95", "O 0.42 7.63 8.84", "O 2.94 8.61 8.75", "Al 2.67 10.48 8.64", "O 7.08 0.46 8.59", "O 5.28 5.89 8.56", "O 4.54 10.52 8.55", "O 2.31 5.67 8.49", "O 9.86 1.28 8.26", "O 6.38 8.40 8.17", "Al 1.96 7.27 8.08", "Al 8.14 1.78 8.05", "O 9.94 4.58 7.74", "Al 8.86 5.95 7.67", "Al 6.00 10.08 7.64", "Al 4.01 4.95 7.60", "O 9.97 9.60 7.25", "Al 5.88 6.84 7.18", "O 7.27 5.50 7.12", "O 1.94 10.63 6.96", "Al 0.95 4.02 6.78", "Al 0.23 0.58 6.74", "O 4.10 6.63 6.67", "O 2.73 4.05 6.62", "O 7.60 2.53 6.50", "O 9.01 7.10 6.36", "O 1.59 7.61 6.33", "O 0.80 2.33 6.24", "O 5.13 4.17 6.17", "Al 10.31 8.27 6.16", "Al 6.88 4.15 6.11", "O 5.97 10.43 5.97"]}, "run_times": ["r²SCAN+rVV10 relaxation of the starting surface in our DFT code, with other functionals' single points (99 atoms): 1,185 s on 16 vCPUs (Intel Xeon).", "r²SCAN+rVV10 relaxations of a gas in our DFT code, with other functionals' single points, 3 runs (2 to 4 atoms): 85 to 1,851 s each on 8 vCPUs (AMD EPYC).", "relaxations with the treatment undone, on the learned potential PET-MAD-S (1.6): 38 s on 16 vCPUs (Intel Xeon 6975P-C).", "HSE06 single points in our DFT code, from r²SCAN+rVV10's states (99 atoms): 407 s on 32 vCPUs (Intel Xeon).", "basin hopping on the learned potentials PET-MAD-XS and PET-MAD-S (1.6), 2 runs (115 atoms): 4,875 to 5,453 s each on 16 vCPUs (AMD EPYC).", "random changes to structures, with no calculation, 2 runs: 8 to 10 s each on 4 vCPUs (AMD EPYC, Intel Xeon).", "relaxations with a learned potential, and not DFT, 8 runs (115 atoms): 1 to 35 s each on one shared H100.", "r²SCAN+rVV10 relaxations of a coverage's candidates in our DFT code, with other functionals' single points, 2 runs (115 atoms): 500 to 2,910 s each on 16 vCPUs (Intel Xeon, Intel Xeon 6975P-C).", "r²SCAN+rVV10 relaxations of the surfaces that products leave behind, in our DFT code, with other functionals' single points (111 atoms): 1,260 s on 16 vCPUs (Intel Xeon 6975P-C).", "HSE06 single points in our DFT code, from r²SCAN+rVV10's states (115 atoms): 77 s on one H100."]}